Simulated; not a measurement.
{"formula": "NiZnGa", "space_group": "Amm2", "property": "orbital make-up of the electronic states", "method": {"name": "r²SCAN, with Löwdin's projections of the states", "program": "our DFT code", "known_error": "In our tests on 61 crystals, our DFT code and VASP agreed within 0.05 eV on a centre and 1 point on a share nine times in ten, but another choice of orbitals often changes a share by 10 to 60% of itself, and typically moves a centre by 0.1 eV, or by 0.3 for an early metal's d and 0.7 for a metal's p."}, "notes": ["Our DFT code projects the states on free atoms' orbitals, made orthogonal by Löwdin's method, and our own script averages over energy, so counts and shares are approximate.", "A shell's centre is the mean energy of the middle 80% of its filled states, over all its element's atoms, and its marks are the means around their 10% and 90% points. Its count includes its share of the bonds, so a formally empty shell has one too.", "In our tests against measurement (in arXiv:1505.05245 and arXiv:2007.11150), r²SCAN put the d states of Zn and Cd 1.6 to 3.2 eV too high.", "Energies are from the Fermi level, and states are counted down to −12 eV, or −17 for Zn 3d, Ga 4s and Ga 4p. A shell may have gaps between its marks, so its centre is a mean and needn't be a level. Weight in a distant band can pull a mark far out, and the centre too.", "Densities of states are of both spins, and are converged to about 5%, except beside narrow peaks and in dips. Those at the Fermi level are averaged over about 0.1 eV, so beside a steep edge they take in its tail.", "The rest of the states lies in shells that aren't named, such as most elements' outer s, or in no orbital, as between the atoms. Most metals' empty p shells aren't projected on, so their neighbours' counts and shares take in part of that weight."], "structure": {"cell": {"a": 4.139, "b": 5.159, "c": 8.287}, "sites": [["Ni", "4d", 0, 0.2458, 0], ["Zn", "2a", 0, 0, 0.2532], ["Zn", "2b", 0.5, 0, 0.4858], ["Ga", "2a", 0, 0, 0.7462], ["Ga", "2b", 0.5, 0, 0.0108]], "relaxed_in": "r²SCAN", "starting_structure": "a calculated one from the Alexandria database"}, "values": {"filled_shells": {"Ni 3d": {"electrons_per_atom": 8.9, "centre_eV": -2.37, "lower_mark_eV": -3.9, "upper_mark_eV": -1.2}, "Zn 3d": {"electrons_per_atom": 10.0, "centre_eV": -7.59, "lower_mark_eV": -8.0, "upper_mark_eV": -7.1}, "Ga 4s": {"electrons_per_atom": 1.4, "centre_eV": -6.9, "lower_mark_eV": -9.7, "upper_mark_eV": -2.9}, "Ga 4p": {"electrons_per_atom": 2.6, "centre_eV": -3.79, "lower_mark_eV": -8.0, "upper_mark_eV": -0.7}}, "states_at_the_fermi_level_per_eV_per_atom": 0.39, "mean_states_per_eV_per_atom_in_ranges_from_the_fermi_level": {"−1.5 to 0 eV": 0.47, "−0.3 to 0 eV": 0.41, "0 to 0.3 eV": 0.35, "0 to 1.5 eV": 0.34}, "shares_at_the_fermi_level_percent": {"Ni 3d": 47, "Ga 4p": 35, "Ga 4s": 4, "Zn 3d": 1, "the rest": 13}, "states_at_the_fermi_level_per_eV_per_atom_of_its_element": {"Ni 3d": 0.54, "Zn 3d": 0.01, "Ga 4s": 0.049, "Ga 4p": 0.4}}, "ground_state": {"method": "r²SCAN", "program": "our DFT code", "energy_above_hull_meV_per_atom": 45, "magnetic_order": "none"}, "notes_on_the_results": {"notes": ["Within 1.5 eV of the Fermi level the density of states, per eV and atom and averaged over about 0.1 eV, is highest (1.31) at the lower end of that range. Within 1.5 eV of the Fermi level it is lowest (0.27) at +0.40 eV."]}, "run_times": {"this_property": ["Our DFT code, r²SCAN single point with density of states (6 atoms, 576 k-points, 3,600-point k-mesh for the density of states): 26 s on 16 vCPUs (AMD EPYC)."]}}